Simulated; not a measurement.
{"formula": "ScGaSi", "space_group": "C2/m", "property": "electric field gradients and quadrupole couplings", "method": {"name": "r²SCAN", "program": "dft", "known_error": "In our tests on 74 crystals, 83 quadrupole couplings of various elements lay typically 10% from the measured ones, and within 25% four times in five, though small ones can be far off."}, "notes": ["The gradients are for atoms at rest. Vzz is the tensor's principal value of largest size. A coupling is the size of eQVzz/h, for the isotope's tabulated quadrupole moment Q (Stone, IAEA, INDC(NDS)-0833, 2021)."], "caution": "Some of these results are doubtful; see the notes after them.", "values": {"sites": {"Sc": {"Vzz_1e21_V_per_m2": -1.76, "asymmetry": 0.57, "isotope": "45Sc", "quadrupole_coupling_size_MHz": 9.34, "highest_NQR_line_MHz": 1.93}, "Ga": {"Vzz_1e21_V_per_m2": 4.04, "asymmetry": 0.01, "Vzz_axis": "towards a neighbouring Ga", "isotope": "69Ga", "quadrupole_coupling_size_MHz": 16.7, "highest_NQR_line_MHz": 8.36}, "Si": {"Vzz_1e21_V_per_m2": 2.99, "asymmetry": 0.05}}}, "structure": {"cell": {"a": 10.093, "b": 3.946, "c": 6.466, "beta": 127.92}, "sites": [["Sc", "4i", 0.0726, 0, 0.3281], ["Ga", "4i", 0.3447, 0, 0.9058], ["Si", "4i", 0.3519, 0, 0.3113]], "relaxed_in": "r²SCAN", "starting_structure": "a calculated one from the Alexandria database"}, "ground_state": {"method": "r²SCAN", "program": "dft", "energy_above_hull_meV_per_atom": 47, "magnetic_order": "none"}, "notes_on_the_results": {"notes": ["By Löwdin's projections, Ga's p orbital along the axis of Vzz holds 0.73 electrons, and the two across it 0.82 each on average. These counts move charge from anions to cations, so they compare only between sites with like neighbours, and to about 0.03 electron. In our tests an imbalance of under 0.2 electron followed the gradient poorly.", "At Sc and Si, a coarser mesh of k-points may change the gradient by up to a quarter, or by 0.04 × 10²¹ V/m² where it is small."]}, "run_times": {"this_property": ["r²SCAN single point with electric field gradients, 2 runs (6 atoms): 11 s (1,920 k-points) and 21 s (3,840 k-points) on 16 vCPUs (AMD EPYC).", "r²SCAN single point (6 atoms, 980 k-points): 29 s on 4 vCPUs (AMD EPYC).", "Together these used 10 vCPU-minutes."]}}